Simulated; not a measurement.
{"formula": "ZrMnGe", "space_group": "Pnma", "property": "magnetic ground state among collinear orders", "method": {"name": "r²SCAN", "program": "dft", "known_error": "On metals of V to Ni other than oxides and halides in our tests, it told rightly whether a magnet has a net moment or is an antiferromagnet in 82 of 96, made strong magnets' net moments 14% too large on average, and gave moments to 13 of 22 that have no magnetic order. Its competing phases and elements may have used one too. Put on one zero, their energies agreed within 0.13 meV per atom in nine of ten, but about one magnetic run in fifty ended in another state."}, "notes": ["The moments are spins alone, and a site's is that within a sphere whose radius is about 0.4 of its atom's shortest bond.", "A real form can lie above another if it is made at high pressure or temperature. DFT can also misrank two forms, as r²SCAN puts rutile above anatase, and hcp Co above bcc.", "r²SCAN can give a metal moments that are too large, or that the real one lacks, and can choose the wrong order.", "r²SCAN's large moments on Mn made several metals' volumes over 5% too large in our tests."], "caution": "Some of these results are doubtful; see the notes after them.", "structure": {"cell": {"a": 6.646, "b": 3.912, "c": 7.876}, "sites": [["Zr", "4c", 0.0257, 0.25, 0.1756], ["Mn", "4c", 0.1447, 0.25, 0.5606], ["Ge", "4c", 0.268, 0.25, 0.8712]], "relaxed_in": "r²SCAN", "starting_structure": "a calculated one from the Materials Project"}, "values": {"magnetic_order": "antiferromagnetic", "kind_of_order_is_decided_in_this_method": true, "net_moment_μB_per_formula_unit": 0.0, "site_moments_μB": {"Zr": [0.17, -0.17], "Mn": [3.46, -3.46]}, "list_of_orders": [{"order": "the ground state's order (spins opposed in all of the Mn–Mn pairs at 2.79 Å and none at 4.54 Å)", "energy_meV_per_magnetic_atom": -6.2}, {"order": "parallel spins", "energy_meV_per_magnetic_atom": 0}, {"order": "spins opposed in none of the Mn–Mn pairs at 2.79 Å and half at 4.54 Å", "energy_meV_per_magnetic_atom": 38}, {"order": "spins opposed in half of the Mn–Mn pairs at 2.79 Å and half at 4.54 Å", "energy_meV_per_magnetic_atom": 40}]}, "ground_state": {"method": "r²SCAN", "program": "dft", "energy_above_hull_meV_per_atom": 6}, "notes_on_the_results": {"notes": ["By their coarse meshes of k-points, the list's energies can be several meV off.", "The crystal lies 6 meV per atom above another structure of this formula, one built by analogy with a form of HfMnGe, in space group P-62m.", "Spins are opposed in all of the Mn–Mn pairs at 2.90 Å and in none at 3.91 Å. The spins form alternating (010) layers, 2.0 Å apart.", "This is the lowest state found from 12 collinear starts. The list's distances and energies, per Mn, are from rougher runs with fewer k-points, on the structure relaxed from parallel spins. With the two compared states relaxed and with the full k-points, this state lies 47 meV per Mn below parallel spins. The list leaves out further states, from +51 up.", "This order ends lower than in the list, after a relaxation that strains the crystal by up to 1.9% and shifts atoms by up to 0.09 Å."]}}